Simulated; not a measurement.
{"formula": "Rb2TeBr6", "space_group": "Fm-3m", "property": "Seebeck coefficient against doping and temperature", "of": {"carriers": "electrons"}, "method": {"name": "Boltzmann equation at a constant relaxation time, on r²SCAN's bands with spin–orbit coupling and without rVV10", "program": "The DFT code and BoltzTraP2 26.3.1", "known_error": "In our only tests with gaps over 1 eV in r²SCAN, on three oxides and TiCoSb, whose gaps reach 2.2 eV, it fell short of all 14 measured coefficients, typically by a third."}, "notes": ["BoltzTraP2 interpolated the bands from 98 k-points that symmetry leaves distinct, and misses further points near the edges by about 1 meV.", "Each mass is that of one parabolic band with as many electrons and the same conductivity or Seebeck coefficient.", "While one sign of carrier conducts, the coefficient depends on how the relaxation time changes with energy, and not on its length. The second set of values has scattering in proportion to the density of states, which in doped crystals missed measurements by more, nearly always falling short, and sometimes had the wrong sign.", "The highest power factor is sought among the dopings of 10¹⁷ to 10²¹ per cm³ that give the coefficient the carriers' own sign, and leave the Fermi level within 0.5 eV of the gap.", "Doping only moves the Fermi level in the static crystal's bands, which is crude at 10²¹ per cm³. Phonon drag and polarons are left out, and whether the crystal can be so doped or so heated isn't calculated.", "The remaining notes are on the crystal's structure and ground state.", "The gap of a halide in r²SCAN+rVV10 is typically 25 to 35% too narrow, by our tests."], "values": {"net_doping_per_cm3": [1e+18, 1e+19, 1e+20, 1e+21], "seebeck_coefficient_microvolt_per_K": {"300 K": [-502, -306, -131, -33], "600 K": [-594, -397, -208, -60], "900 K": [-646, -448, -253, -80]}, "seebeck_coefficient_with_scattering_by_density_of_states_microvolt_per_K": {"300 K": [-446, -253, -88, 14], "600 K": [-535, -338, -150, -1], "900 K": [-584, -387, -193, -22]}, "conductivity_over_relaxation_time_1e18_per_ohm_m_s": {"300 K": [0.065, 0.65, 6.2, 43], "600 K": [0.058, 0.58, 5.5, 38], "900 K": [0.049, 0.48, 4.7, 32]}, "fermi_level_above_the_conduction_band_bottom_eV": {"300 K": [-0.09, -0.02, 0.06, 0.27], "600 K": [-0.23, -0.11, 0.02, 0.25], "900 K": [-0.4, -0.22, -0.03, 0.23]}, "conductivity_mass_in_electron_masses": {"300 K": [0.43, 0.44, 0.46, 0.66], "600 K": [0.49, 0.49, 0.51, 0.75], "900 K": [0.58, 0.58, 0.61, 0.87]}, "seebeck_mass_in_electron_masses": {"300 K": [1.1, 1.1, 1.1, 1.1], "600 K": [1.1, 1.1, 1.1, 1.0], "900 K": [1.1, 1.1, 1.1, 0.92]}, "highest_power_factor_over_relaxation_time_1e10_W_per_m_K2_s": {"300 K": 11, "600 K": 26, "900 K": 36}, "doping_at_that_power_factor_per_cm3": {"300 K": 9e+19, "600 K": 2e+20, "900 K": 3e+20}, "seebeck_coefficient_at_that_power_factor_microvolt_per_K": {"300 K": -138, "600 K": -151, "900 K": -171}, "gap_of_these_bands_eV": 1.95}, "structure": {"cell": {"a": 10.701}, "sites": [["Rb", "8c", 0.25, 0.25, 0.25], ["Te", "4a", 0, 0, 0], ["Br", "24e", 0.2528, 0, 0]], "relaxed_in": "r²SCAN+rVV10", "starting_structure": "a calculated one from the Materials Project"}, "ground_state": {"method": "r²SCAN+rVV10", "program": "dft", "energy_above_hull_meV_per_atom": 0, "magnetic_order": "none"}, "notes_on_the_results": {"notes": ["The bands have a gap of 1.95 eV, against a gap of 2.03 eV without spin–orbit coupling.", "Within 0.3 eV of their bottom, the conduction bands have minima at L (4 valleys) and at Γ (one valley, 0.28 eV higher). Valleys with a barrier of under 15 meV between them count as one."]}, "run_times": {"this_property": ["r²SCAN single point, 2 runs (9 atoms): 7 s (3×3×3 k-mesh) and 7 s (5×5×5 k-mesh) on 4 vCPUs (AMD EPYC).", "r²SCAN single point with band energies, 2 runs (9 atoms, 3×3×3 k-mesh): 7 s (bands at 13 k-points) and 8 s (bands at 22 k-points) on 4 vCPUs (AMD EPYC).", "r²SCAN+SOC single point with band energies (9 atoms, 3×3×3 k-mesh, bands at 10 k-points): 19 s on 4 vCPUs (Intel Xeon).", "r²SCAN+SOC single point with band energies, 2 runs (9 atoms, 3×3×3 k-mesh): 12 s (bands at 71 k-points) and 14 s (bands at 53 k-points) on 16 vCPUs.", "BoltzTraP2, band interpolation and Boltzmann transport (9 atoms, 10 bands, 98 irreducible k-points): 3 s on 4 vCPUs (AMD EPYC).", "BoltzTraP2, band interpolation and search for valleys (9 atoms, 10 bands, 98 irreducible k-points): 2 s on 4 vCPUs (AMD EPYC).", "Together these used 10 vCPU-minutes."]}}